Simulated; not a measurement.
{"formula": "Ba2GeN", "space_group": "Pnma", "property": "electric field gradients and quadrupole couplings", "method": {"name": "r²SCAN+rVV10", "program": "dft", "known_error": "In our tests on 74 crystals, none a known magnet or with a U, 83 quadrupole couplings lay typically 10% from the measured ones, but small ones can be far off, and in four salts with nearly degenerate d orbitals Fe's Mössbauer splittings were mostly 1.6 to 3 times too large."}, "notes": ["The gradients are for atoms at rest. Vzz is the tensor's principal value of largest size. A coupling is the size of eQVzz/h, for the isotope's tabulated quadrupole moment Q (Stone, IAEA, INDC(NDS)-0833, 2021). A site's number counts its element's sites in the structure's order.", "The gradients are those of the magnetic state, whose order, uneven filling of the orbitals or slight distortion can give a site a gradient or an asymmetry that the structure's symmetry forbids. Where it makes a site's atoms differ, the largest is given. An NQR line leaves out the hyperfine field of that order, which would split it."], "caution": "Some of these results are doubtful; see the notes after them.", "values": {"sites": {"Ba1": {"Vzz_1e21_V_per_m2": -21.4, "asymmetry": 0.0, "isotope": "137Ba", "quadrupole_coupling_size_MHz": 122, "highest_NQR_line_MHz": 61.0}, "Ba2": {"Vzz_1e21_V_per_m2": -18.0, "asymmetry": 0.8, "isotope": "137Ba", "quadrupole_coupling_size_MHz": 103, "highest_NQR_line_MHz": 56.5}, "Ge": {"Vzz_1e21_V_per_m2": -5.75, "asymmetry": 0.88, "isotope": "73Ge", "quadrupole_coupling_size_MHz": 27.2, "highest_NQR_line_MHz": 4.24}, "N": {"Vzz_1e21_V_per_m2": 2.59, "asymmetry": 0.49, "Vzz_axis": "towards a neighbouring Ge", "isotope": "14N", "quadrupole_coupling_size_MHz": 1.28, "highest_NQR_line_MHz": 1.12}}}, "structure": {"cell": {"a": 7.7, "b": 5.667, "c": 10.092}, "sites": [["Ba", "4c", 0.0267, 0.25, 0.2036], ["Ba", "4c", 0.1615, 0.25, 0.5742], ["Ge", "4c", 0.2326, 0.25, 0.9041], ["N", "4c", 0.3461, 0.25, 0.069]], "relaxed_in": "r²SCAN+rVV10", "starting_structure": "a calculated one from the Alexandria database"}, "ground_state": {"method": "r²SCAN+rVV10", "program": "dft", "energy_above_hull_meV_per_atom": 25, "magnetic_order": "ferromagnetic", "kind_of_order_is_decided_in_this_method": false}, "notes_on_the_results": {"notes": ["By Löwdin's projections, N's p orbital along the axis of Vzz holds 1.29 electrons, and the two across it 1.42 each on average. These counts move charge from anions to cations, so they compare only between sites with like neighbours, and to about 0.03 electron. In our tests an imbalance of under 0.2 electron followed the gradient poorly.", "At Ba1, Ba2 and Ge, a coarser mesh of k-points may change the gradient by up to a quarter, or by 0.04 × 10²¹ V/m² where it is small.", "Where the asymmetry is near 1, Vzz's sign and axis say little.", "The remaining notes are on the crystal's structure and ground state.", "The magnetic order is undecided, since the lowest states are too close to rank with confidence. DFT often gives a metal weak moments that the real one lacks, so this one's may not be real."]}, "run_times": {"this_property": ["r²SCAN+rVV10 single point with electric field gradients, 2 runs (16 atoms, spin-polarised): 71 s (210 k-points) and 98 s (450 k-points) on 16 vCPUs (AMD EPYC).", "r²SCAN+rVV10 single point (16 atoms, 210 k-points, spin-polarised): 89 s on 16 vCPUs (AMD EPYC).", "Together these used 69 vCPU-minutes."]}}